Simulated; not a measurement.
{"formula": "Ti4GaC2", "space_group": "Cmcm", "property": "shifts of the vibrations at Γ with pressure", "method": {"name": "harmonic modes at Γ, from force constants by perturbation theory in r²SCAN, in cells with 2% less and more volume, with the shape and atoms relaxed", "program": "The DFT code, with our own scripts for the modes and their slopes", "known_error": "In our only test on a metal, Sb, the slope was nearly twice the measured one, while in 14 insulators without moments, half of 62 measured slopes, all under 10 cm⁻¹ per GPa, were met within 0.4."}, "notes": ["A Grüneisen parameter is −d ln ν/d ln V, and a slope is that times the frequency over the bulk modulus, both at zero pressure and 0 K.", "In our tests, two codes' Grüneisen parameters differed by up to 0.15 for lines above 170 cm⁻¹, and mostly by up to 0.4 for those from 90 to 150, and none under 90 was compared. For a line near 90 cm⁻¹ that pressure softens fast, they were −5.9 and −4.4.", "In our tests on 20 non-magnetic metals in r²SCAN, 1.5 times the k-points along each axis changed the highest line's Grüneisen parameter by 3% or less in 18, and by 10 and 14% in the other two.", "The k-points can move a metal's low modes far: in our tests a denser mesh raised one by half in one metal, and made a large imaginary one real in another."], "caution": "Some of these results are doubtful; see the notes after them.", "structure": {"cell": {"a": 3.151, "b": 10.484, "c": 11.01}, "sites": [["Ti", "4a", 0, 0, 0], ["Ti", "4c", 0, 0.4163, 0.25], ["Ti", "8f", 0, 0.259, 0.6043], ["Ga", "4c", 0, 0.1106, 0.25], ["C", "8f", 0, 0.3652, 0.0593]], "relaxed_in": "r²SCAN", "starting_structure": "a calculated one from the Alexandria database"}, "values": {"highest_mode_slope_cm-1_per_GPa": 3.9, "highest_mode_gruneisen_parameter": 1.1, "least_gruneisen_parameter_of_modes_from_50_cm-1": 0.9, "modes": [{"frequency_cm-1": 105, "symmetry": "B1u", "allowed_in": "infrared", "gruneisen_parameter": 0.9, "slope_cm-1_per_GPa": 0.6, "kinetic_energy_and_motion": "Ti 70%, Ga 21%"}, {"frequency_cm-1": 139, "symmetry": "B1g", "allowed_in": "Raman", "gruneisen_parameter": 1.0, "slope_cm-1_per_GPa": 0.8, "kinetic_energy_and_motion": "Ga 64%, Ti 35%"}, {"frequency_cm-1": 141, "symmetry": "Ag", "allowed_in": "Raman", "gruneisen_parameter": 1.2, "slope_cm-1_per_GPa": 0.9, "kinetic_energy_and_motion": "Ga 63%, Ti 36%"}, {"frequency_cm-1": 147, "symmetry": "Au", "allowed_in": "neither Raman nor infrared", "gruneisen_parameter": 1.0, "slope_cm-1_per_GPa": 0.8, "kinetic_energy_and_motion": "Ti 88%"}, {"frequency_cm-1": 155, "symmetry": "B3g", "allowed_in": "Raman", "gruneisen_parameter": 1.1, "slope_cm-1_per_GPa": 1.0, "kinetic_energy_and_motion": "Ga 88%"}, {"frequency_cm-1": 174, "symmetry": "B2u", "allowed_in": "infrared", "gruneisen_parameter": 1.91, "slope_cm-1_per_GPa": 1.9, "kinetic_energy_and_motion": "Ti 76%, Ga 20%"}, {"frequency_cm-1": 199, "symmetry": "B3u", "allowed_in": "infrared", "gruneisen_parameter": 1.51, "slope_cm-1_per_GPa": 1.7, "kinetic_energy_and_motion": "Ga 49%, Ti 48%"}, {"frequency_cm-1": 200, "symmetry": "B2u", "allowed_in": "infrared", "gruneisen_parameter": 1.44, "slope_cm-1_per_GPa": 1.6, "kinetic_energy_and_motion": "Ti 94%"}, {"frequency_cm-1": 206, "symmetry": "B1u", "allowed_in": "infrared", "gruneisen_parameter": 1.82, "slope_cm-1_per_GPa": 2.1, "kinetic_energy_and_motion": "Ti 68%, Ga 29%"}, {"frequency_cm-1": 222, "symmetry": "B2u", "allowed_in": "infrared", "gruneisen_parameter": 1.33, "slope_cm-1_per_GPa": 1.7, "kinetic_energy_and_motion": "Ti 61%, Ga 34%"}, {"frequency_cm-1": 225, "symmetry": "B3g", "allowed_in": "Raman", "gruneisen_parameter": 2.23, "slope_cm-1_per_GPa": 2.8, "kinetic_energy_and_motion": "Ti 95%"}, {"frequency_cm-1": 230, "symmetry": "B1u", "allowed_in": "infrared", "gruneisen_parameter": 1.26, "slope_cm-1_per_GPa": 1.6, "kinetic_energy_and_motion": "Ti 78%, Ga 18%"}, {"frequency_cm-1": 237, "symmetry": "Au", "allowed_in": "neither Raman nor infrared", "gruneisen_parameter": 2.04, "slope_cm-1_per_GPa": 2.7, "kinetic_energy_and_motion": "Ti 100%"}, {"frequency_cm-1": 246, "symmetry": "B3u", "allowed_in": "infrared", "gruneisen_parameter": 2.14, "slope_cm-1_per_GPa": 3.0, "kinetic_energy_and_motion": "Ti 83%, Ga 16%"}, {"frequency_cm-1": 251, "symmetry": "Ag", "allowed_in": "Raman", "gruneisen_parameter": 1.5, "slope_cm-1_per_GPa": 2.1, "kinetic_energy_and_motion": "Ti 70%, Ga 28%"}, {"frequency_cm-1": 257, "symmetry": "B1g", "allowed_in": "Raman", "gruneisen_parameter": 1.48, "slope_cm-1_per_GPa": 2.1, "kinetic_energy_and_motion": "Ti 64%, Ga 34%"}, {"frequency_cm-1": 263, "symmetry": "B3u", "allowed_in": "infrared", "gruneisen_parameter": 1.14, "slope_cm-1_per_GPa": 1.7, "kinetic_energy_and_motion": "Ti 90%"}, {"frequency_cm-1": 267, "symmetry": "B3g", "allowed_in": "Raman", "gruneisen_parameter": 1.05, "slope_cm-1_per_GPa": 1.6, "kinetic_energy_and_motion": "Ti 87%"}, {"frequency_cm-1": 283, "symmetry": "B2g", "allowed_in": "Raman", "gruneisen_parameter": 0.92, "slope_cm-1_per_GPa": 1.5, "kinetic_energy_and_motion": "Ti 95%"}, {"frequency_cm-1": 284, "symmetry": "B1u", "allowed_in": "infrared", "gruneisen_parameter": 1.87, "slope_cm-1_per_GPa": 3.0, "kinetic_energy_and_motion": "Ti 95%"}, {"frequency_cm-1": 292, "symmetry": "Ag", "allowed_in": "Raman", "gruneisen_parameter": 1.35, "slope_cm-1_per_GPa": 2.2, "kinetic_energy_and_motion": "Ti 94%"}, {"frequency_cm-1": 300, "symmetry": "B1g", "allowed_in": "Raman", "gruneisen_parameter": 1.06, "slope_cm-1_per_GPa": 1.8, "kinetic_energy_and_motion": "Ti 96%"}, {"frequency_cm-1": 318, "symmetry": "B2u", "allowed_in": "infrared", "gruneisen_parameter": 1.75, "slope_cm-1_per_GPa": 3.1, "kinetic_energy_and_motion": "Ti 84%, Ga 15%"}, {"frequency_cm-1": 351, "symmetry": "B2u", "allowed_in": "infrared", "gruneisen_parameter": 1.55, "slope_cm-1_per_GPa": 3.1, "kinetic_energy_and_motion": "Ti 97%"}, {"frequency_cm-1": 358, "symmetry": "B1u", "allowed_in": "infrared", "gruneisen_parameter": 1.64, "slope_cm-1_per_GPa": 3.3, "kinetic_energy_and_motion": "Ti 95%"}, {"frequency_cm-1": 365, "symmetry": "B3g", "allowed_in": "Raman", "gruneisen_parameter": 0.99, "slope_cm-1_per_GPa": 2.0, "kinetic_energy_and_motion": "Ti 90%"}, {"frequency_cm-1": 381, "symmetry": "Ag", "allowed_in": "Raman", "gruneisen_parameter": 1.09, "slope_cm-1_per_GPa": 2.3, "kinetic_energy_and_motion": "Ti 90%"}, {"frequency_cm-1": 542, "symmetry": "B1u", "allowed_in": "infrared", "gruneisen_parameter": 1.27, "slope_cm-1_per_GPa": 3.9, "kinetic_energy_and_motion": "C 85%, Ti 15%; stretches Ti–C"}, {"frequency_cm-1": 552, "symmetry": "B2u", "allowed_in": "infrared", "gruneisen_parameter": 1.21, "slope_cm-1_per_GPa": 3.8, "kinetic_energy_and_motion": "C 85%; stretches Ti–C"}, {"frequency_cm-1": 556, "symmetry": "B3g", "allowed_in": "Raman", "gruneisen_parameter": 1.64, "slope_cm-1_per_GPa": 5.1, "kinetic_energy_and_motion": "C 91%; stretches Ti–C"}, {"frequency_cm-1": 564, "symmetry": "B2g", "allowed_in": "Raman", "gruneisen_parameter": 1.27, "slope_cm-1_per_GPa": 4.0, "kinetic_energy_and_motion": "C 95%; stretches Ti–C"}, {"frequency_cm-1": 566, "symmetry": "B1g", "allowed_in": "Raman", "gruneisen_parameter": 1.26, "slope_cm-1_per_GPa": 4.0, "kinetic_energy_and_motion": "C 94%; stretches Ti–C"}, {"frequency_cm-1": 576, "symmetry": "Ag", "allowed_in": "Raman", "gruneisen_parameter": 1.48, "slope_cm-1_per_GPa": 4.8, "kinetic_energy_and_motion": "C 96%; stretches Ti–C"}, {"frequency_cm-1": 585, "symmetry": "B1u", "allowed_in": "infrared", "gruneisen_parameter": 1.49, "slope_cm-1_per_GPa": 4.9, "kinetic_energy_and_motion": "C 89%; stretches Ti–C"}, {"frequency_cm-1": 587, "symmetry": "Au", "allowed_in": "neither Raman nor infrared", "gruneisen_parameter": 1.29, "slope_cm-1_per_GPa": 4.3, "kinetic_energy_and_motion": "C 88%; stretches Ti–C"}, {"frequency_cm-1": 589, "symmetry": "B3u", "allowed_in": "infrared", "gruneisen_parameter": 1.28, "slope_cm-1_per_GPa": 4.2, "kinetic_energy_and_motion": "C 87%; stretches Ti–C"}, {"frequency_cm-1": 594, "symmetry": "B2u", "allowed_in": "infrared", "gruneisen_parameter": 1.37, "slope_cm-1_per_GPa": 4.6, "kinetic_energy_and_motion": "C 93%; stretches Ti–C"}, {"frequency_cm-1": 623, "symmetry": "B3g", "allowed_in": "Raman", "gruneisen_parameter": 1.13, "slope_cm-1_per_GPa": 3.9, "kinetic_energy_and_motion": "C 93%; stretches Ti–C"}, {"frequency_cm-1": 632, "symmetry": "Ag", "allowed_in": "Raman", "gruneisen_parameter": 1.1, "slope_cm-1_per_GPa": 3.9, "kinetic_energy_and_motion": "C 94%; stretches Ti–C"}], "bulk_modulus_GPa": 178, "percent_change_of_axes_for_1_percent_of_volume": {"a": 0.3, "b": 0.34, "c": 0.36}}, "ground_state": {"method": "r²SCAN", "program": "dft", "energy_above_hull_meV_per_atom": 36, "magnetic_order": "none"}, "notes_on_the_results": {"notes": ["If it's really a metal, free electrons largely hide the infrared lines.", "A separate calculation of its harmonic spectrum, by frozen waves, found no imaginary mode at its own wavevectors."]}, "run_times": {"this_property": ["r²SCAN relaxation in a fixed cell, 6 runs (14 atoms, 576 k-points): from 11 s (2 steps) to 37 s (4 steps) on 16 vCPUs, summing to 2.5 min.", "r²SCAN DFPT Γ-point phonons with their ground state, 3 runs (14 atoms, 576 k-points): 46 min to 2.0 h each on 16 vCPUs (Intel Xeon), summing to 3.7 h.", "Together these used 59 vCPU-hours."]}}